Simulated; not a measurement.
{"material": "amorphous Si₆₃Al₂₈B₉ oxynitride with 37% N", "nominal_atomic_percent": {"Al": 11.06, "B": 3.55, "N": 22.38, "O": 38.12, "Si": 24.88}, "how_its_cells_were_made": "The learned potential PET-MAD-S 1.6 cooled 6 melts of about 99 atoms (starting temperature 3900 to 4300 K) at 110 to 120 K/ps, with its pressure corrected to DFT's, to 45% of their starting temperature, and then to 300 K in a few ps. VASP, in r²SCAN+rVV10 without spin, then relaxed each glass's atoms and volume at 0 K. Springs kept the hot anions from pairing. So fast a quench leaves more disorder than a real glass has, and the composition may really crystallise or unmix.", "cell": "Number 4 of 6. One cell's values scatter about the glass's.", "atoms_in_the_cell": {"Al": 11, "B": 4, "N": 23, "O": 38, "Si": 25}, "structure": {"method": "A learned potential's quench, last relaxed in r²SCAN+rVV10 by our DFT code.", "cubic_cell_side_angstrom": 10.737, "positions_angstrom": {"Al": [[6.64, 10.68, 1.66], [9.83, 3.81, 2.3], [6.29, 2.38, 8.25], [3.73, 9.45, 1.87], [4.24, 5.74, 8.1], [1.7, 5.77, 7.19], [0.12, 3.41, 5.25], [5.85, 6.75, 5.36], [1.92, 1.34, 4.67], [10.38, 6.88, 5.56], [9.73, 9.79, 5.15]], "B": [[7.99, 2.61, 6.0], [5.55, 2.06, 5.76], [5.39, 9.04, 3.83], [6.79, 5.07, 2.49]], "N": [[5.65, 0.87, 6.61], [5.65, 9.26, 2.45], [1.71, 1.17, 2.79], [9.03, 3.53, 5.57], [3.92, 0.31, 1.09], [6.77, 2.51, 5.04], [6.18, 10.5, 10.58], [7.45, 9.75, 7.93], [6.79, 6.48, 2.07], [8.24, 7.0, 8.07], [7.36, 8.14, 10.34], [0.66, 0.39, 9.07], [2.86, 4.53, 7.79], [5.67, 4.19, 2.71], [10.28, 8.94, 8.8], [3.98, 7.65, 1.37], [6.74, 5.2, 5.23], [1.95, 6.61, 3.16], [8.01, 4.2, 2.98], [9.53, 7.58, 1.44], [7.87, 1.9, 7.29], [4.49, 3.03, 5.95], [0.99, 5.39, 5.53]], "O": [[7.78, 5.77, 10.55], [2.08, 1.88, 0.02], [10.72, 9.92, 0.79], [4.71, 5.82, 6.36], [8.13, 9.78, 1.85], [6.6, 8.06, 6.08], [10.69, 10.55, 6.39], [1.86, 9.3, 7.47], [10.28, 6.39, 9.81], [2.94, 7.03, 7.88], [2.6, 1.91, 7.98], [10.15, 10.21, 3.25], [5.26, 1.96, 9.56], [9.19, 8.3, 6.07], [0.44, 4.05, 3.52], [9.21, 6.11, 4.54], [3.73, 2.65, 1.97], [6.69, 1.53, 2.44], [6.03, 4.05, 7.74], [1.46, 6.93, 0.6], [9.84, 2.06, 2.12], [4.35, 9.24, 7.06], [3.09, 0.4, 5.54], [8.13, 10.57, 5.42], [1.8, 2.8, 5.76], [0.4, 8.28, 4.65], [3.35, 5.12, 1.36], [5.58, 6.42, 8.97], [5.17, 7.59, 3.94], [2.55, 9.23, 3.15], [5.19, 9.97, 4.71], [0.08, 1.59, 4.57], [3.48, 0.06, 9.35], [2.82, 7.89, 5.44], [0.15, 6.74, 7.37], [3.09, 4.36, 3.83], [8.74, 10.68, 10.08], [10.36, 4.99, 1.2]], "Si": [[3.97, 4.12, 2.47], [1.65, 5.14, 3.99], [2.75, 1.47, 1.47], [5.61, 4.38, 6.19], [0.03, 1.1, 2.99], [6.75, 2.87, 3.28], [2.7, 6.59, 1.59], [8.29, 4.82, 4.7], [1.92, 8.07, 4.07], [7.4, 0.32, 6.78], [7.11, 6.72, 9.35], [4.74, 0.55, 10.28], [3.01, 8.37, 6.97], [10.64, 6.45, 0.64], [9.9, 7.3, 8.56], [9.62, 9.3, 1.85], [2.2, 1.09, 9.31], [0.47, 9.99, 7.77], [7.41, 9.77, 9.7], [5.45, 7.55, 2.18], [2.97, 3.09, 6.94], [4.46, 10.5, 6.06], [7.93, 7.09, 0.85], [7.84, 8.31, 7.02], [10.28, 10.21, 9.98]]}}, "density": {"method": "The volume that VASP's r²SCAN+rVV10 gave after the learned potential's quench.", "known_error": "It was 4% from the measured density (root mean square) in 45 oxide glasses and dense films.", "g_per_cm3": 2.65}, "thermal_conductivity": {"method": "Calculated by the harmonic theory of Allen and Feldman, in r²SCAN+rVV10 without spin, by our plane-wave PAW DFT code. That relaxed the cell's atoms again at its volume, to 0.003 eV/Å, and found its force constants by perturbation theory, at 500 eV and Γ. They were interpolated to 4×4×4 wavevectors, with the long-ranged forces of the Born charges. A mode's diffusivity sums its couplings to the others by the heat flux, and we gave that sum's delta function a Gaussian's standard deviation of 1.7 meV, which is four spacings of the lower half of the modes. The modes have Bose–Einstein statistics, and the structure is frozen at every temperature. Anharmonicity, the long free paths of sound waves, any electrons' heat and a film's interfaces are left out.", "known_error": "It usually reads low, and it failed its check on films. For about 55 bulk oxide glasses at room temperature, it gave a median 0.8 of the measured value, and 0.65 to 1.1 for eight in ten. About a quarter of those were measured as diffusivities, which we multiplied by our own heat capacities. For 19 oxide and nitride films the median was 0.8 too, but that range was 0.5 to 1.6, and it predicted the changes between one laboratory's films no better than assuming none. In–Zn and In–Ga–Zn oxides read 0.45 to 0.75, and no oxide of Hf or Zr could be checked. Other temperatures are nearly unchecked, and the cold values can be much lower still, as Si₃N₄'s was at 100 K.", "at_300_k_w_per_m_k": 1.06, "along_x_y_and_z_at_300_k_w_per_m_k": [1.13, 1.13, 0.927], "by_temperature_w_per_m_k": {"100 K": 0.434, "150 K": 0.663, "200 K": 0.836, "250 K": 0.965, "300 K": 1.06, "400 K": 1.2, "500 K": 1.28, "600 K": 1.33}}, "dielectric_response": {"method": "Perturbation theory in r²SCAN+rVV10 by our DFT code, on a shifted 2×2×2 mesh, with the ions' part from the harmonic modes at Γ. One soft mode can dominate that part in a cell.", "known_error": "These weren't themselves checked against measurements. In 356 oxide cells both constants were a median 2% above those of a method in VASP, whose static constant erred by about 25% against measured oxides. That one was 1.6 to 1.8 times too high for five of nine films with much La or Zr, and only 0.4 to 0.6 of the four highest measured constants, those of Nb₂O₅, SrTa₂O₆, LaLuO₃ and a bismuth borate.", "electronic_dielectric_constant": 2.9, "static_dielectric_constant": 6.15, "mean_born_charges_e": {"Al": 2.78, "B": 1.92, "N": -2.08, "O": -1.8, "Si": 3.13}}, "run_times": ["r²SCAN+rVV10 relaxation, perturbation theory with a field and Allen–Feldman sums in our DFT code (101 atoms): 369 s on 16 vCPUs (AMD EPYC)."]}